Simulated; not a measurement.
{"property": "capture of carriers at a defect's level", "host": "4H-SiC", "formula": "SiC", "space_group": "P6_3mc", "defect": "Cl on a site of C next to Ti on a site of Si", "symbol": "Cl_C–Ti_Si", "level": "(+2/+1)", "lies_on": "the quasi-cubic site of C and the quasi-cubic site of Si", "series": ["Capture at the levels of Cl_C–Ti_Si in 4H-SiC", "Capture at the (+2/+1) level of Cl_C in 4H-SiC, alone and with a neighbouring defect", "Capture at the (+2/+1) level of Ti_Si in 4H-SiC, alone and with a neighbouring defect"], "method": "Every value is calculated by DFT, and not measured, in our plane-wave PAW DFT code. Each is under its method's name: the screened hybrid HSE06; DD-r²SCAN, which is r²SCAN with a share of 1/ε∞ = 0.151 of unscreened exact exchange; the middle-range hybrid HISS; or plain r²SCAN, whose gap is too narrow. The cell has 160 sites, on r²SCAN's lattice, with a shifted 2×2×2 k-mesh and smooth cutoffs centred on 390 eV (HSE06, DD-r²SCAN, HISS and r²SCAN). Each charge's start came from a search of many sites, shapes and spins in r²SCAN and HSE06, on an earlier build. HSE06 relaxed those starts. To find two states that a downhill path joins, one charge's structure is then given the other charge and relaxed. Each method relaxed both states at those spins, and followed each along the line through the minima, with closed shells kept unpolarised. Lower electronic states were searched for at both minima's structures, and not at the other points. The points take a looser SCF tolerance than the default, which moved a test's energy by under 0.2 meV. Where the carrier leaves its orbital on the defect, the difference of the two curves is extended as a straight line. Levels have Kumagai and Oba's correction (Phys. Rev. B 89, 195205), and count from that method's own band edges. The ions beyond the cell are added, as a second vibration that a point charge displaces, to the relaxation energies, Huang–Rhys factors, light, barriers and cross-sections. Cross-sections follow Alkauskas, Yan and Van de Walle (Phys. Rev. B 90, 075202), on each method's anharmonic curves. All take HSE06's electron–phonon coupling with the bands within 26 meV of the edge, uncorrected for the cell's charge, and a point charge's Sommerfeld factor at HSE06's harmonic mean mass. That analysis is by our own code. There is no spin–orbit coupling, dispersion term, vibrational entropy or narrowing of the gap by vibrations.", "lab_check": {"result": "This kind missed most of the marks that were set before it was compared with measurements. Only its levels passed. The figures are HSE06's, mostly for Si, Ge and GaN, and no gate oxide or silicon nitride was checked.", "levels": "Passed in HSE06 and DD-r²SCAN, and missed in the other two. 55 of 57 were found, and missed by 0.13 eV on average (10% of the gap), and by up to 0.67. DD-r²SCAN's missed by 0.13, HISS's by 0.18 and r²SCAN's by 0.28. Differences within a host missed by 0.14 eV, which is 90% of their mean size, though those over 0.2 eV had the right sign in 93% of pairs. The only three in oxides (Ga₂O₃ and ZnO) were all about 0.4 eV too shallow (34 to 71% of their depth). HSE06's gaps of GaN and AlN are 8% too narrow, and the other hybrids' 5 to 16% too wide. Oxides' gaps may be further off.", "relaxation_energies": "Missed. 20 were too large by 0.17 eV on average (53% of the measured mean), as an offset and not a factor, and the other hybrids' were larger still. In GaN about 0.07 eV of that comes from how the measured ones are defined. Changes within a host were good to 28%, and those over 0.1 eV had the right sign in 96% of pairs. Ten phonon energies were 37% too low, largely as they leave out the ions beyond the cell.", "light": "Missed. All 16 energies were too low, by 0.45 eV on average (17%; DD-r²SCAN's missed by 12% and HISS's by 11%) and by up to 1.3 in ZnO, though changes over 0.2 eV within a host all had the right sign. Ten widths in GaN were within 11% on average, but their order was unreliable.", "cross_sections": "Missed badly. 30 of 44 got a value. The 16 that release under three times their relaxation energy were off by a median factor of 10, and by up to 10⁵. The other 14 were off by a median factor of about 6,000, and by up to 10¹⁰ or more, nearly all too low, as were all 7 at attractive centres.", "barriers": "Missed. The cross-sections' own had a value for only 11, which missed by 0.02 eV on average, or as much as their size. Of the 16 classical barriers on the curves, 8 were under 0.1 eV, and the rest were 0.12 to 2.3 eV. So a high barrier or a small cross-section here doesn't show that the real capture is slow."}, "known_error": "A random sample, of 69 levels of 25 defects, was repeated in HSE06 in a cell about twice as large, at one k-point. In gaps over 2 eV the levels moved by 0.3% of the gap on average, the relaxation energies by 1.5% of their mean and the barriers by 5% of theirs. In narrower gaps those were 1.3%, 7% and 27%, the last mostly in a few cases. Cross-sections typically moved under twofold, but at worst by over 10⁵ (in Ge). By the later, fuller set of those repeats, about one in nine distances between the minima, and one in seven Huang–Rhys factors, moved by 10% or more. Searching 26 crossings in all coordinates changed their barriers by about 20% of their mean, and lowered 5 by over 0.1 eV. In a small cell, VASP's HSE06 repeated 172 sums of the two relaxation energies to 0.3% of their mean in the wider gaps, and to 0.5% in the narrower. In one more it ended in another electronic state, and was 55% higher. A barrier that rests on an extended curve is rough. Searching 61 defects again, with three times the random moves, found a lower state at 7 of their 183 stable charges (4%).", "definitions": "Q is the mass-weighted distance along the straight line from the higher charge's minimum (x = 0) to the lower's (x = 1). A charge's relaxation energy is its energy at the other's structure above its own minimum. Its phonon energy is from the cell's curvature along Q about that minimum, and its Huang–Rhys factor counts the phonons in its relaxation. A barrier on the curves is the least classical energy at which the two states meet, with the carrier at its band's edge. Tunnelling or a crossing off the line can make a real activation energy far lower, and a repulsive centre's field adds to it. Marcus's is (released − λ)²/4λ, for the mean relaxation energy λ, where the two are within twofold. A capture is inverted if it releases more than the final charge's relaxation energy. Light's energies are vertical ones, between the level and that band's edge. They're given where they lie in the gap and both charges keep the carrier on the defect, and don't show that it glows. A width is at half height, for a Gaussian. It takes one vibration along the line for all those in the cell, and so is narrower than they would give wherever soft and stiff ones both take part. A cross-section is for direct capture by many phonons alone, into one final structure, and is the coefficient over √(3kT/m), with the density-of-states mass. It leaves out capture through excited or hydrogen-like states, other vibrations, Auger capture and light, so a real one can be far larger. The carrier is taken to be in its band, though many oxides trap holes by themselves. A host's atom between the sites, with an empty site beside it, has sometimes just swung aside by about 1 Å, with its bonds whole. A small v is a vacancy.", "notes_with_values_in_HSE06_unless_they_name_another_method": ["Some of these results are doubtful; see the notes after them."], "band_gap_eV": {"HSE06": 3.14, "DD-r²SCAN": 3.5, "HISS": 3.68, "r²SCAN": 2.61}, "level_above_valence_band_eV": {"HSE06": 2.23, "DD-r²SCAN": 2.33, "HISS": 2.59, "r²SCAN": 1.77}, "distance_between_the_minima_u½Å": {"HSE06": 1.52, "DD-r²SCAN": 1.61, "HISS": 1.6, "r²SCAN": 1.55}, "longest_move_of_an_atom_Å": {"HSE06": 0.26, "DD-r²SCAN": 0.27, "HISS": 0.28, "r²SCAN": 0.26}, "part_of_each_relaxation_energy_from_ions_beyond_the_cell_eV": 0.09, "states": [{"charge": 2, "net_spin_μB": 1, "structure_in_HSE06": "One Cl lies on a 4-fold site of C, with 3 Si at 2.27 to 2.30 Å and 1 Ti at 2.43 Å. One Ti lies 0.69 Å from a 4-fold site of Si, with 4 C at 1.97 to 2.35 Å, 1 Cl at 2.43 Å and 2 Si at 2.63 to 2.64 Å. Those two atoms are 2.43 Å apart.", "relaxation_energy_eV": {"HSE06": 0.63, "DD-r²SCAN": 0.73, "HISS": 0.76, "r²SCAN": 0.57}, "phonon_energy_meV": {"HSE06": 46, "DD-r²SCAN": 48, "HISS": 49, "r²SCAN": 46}, "Huang_Rhys_factor": {"HSE06": 12.0, "DD-r²SCAN": 14.0, "HISS": 14.0, "r²SCAN": 11.0}}, {"charge": 1, "net_spin_μB": 2, "structure_in_HSE06": "One Cl lies on a 4-fold site of C, with 3 Si at 2.23 to 2.57 Å and 1 Ti at 2.41 Å. One Ti lies 0.66 Å from a 4-fold site of Si, with 4 C at 1.96 to 2.38 Å, 1 Cl at 2.41 Å and 1 Si at 2.63 Å. Those two atoms are 2.41 Å apart.", "relaxation_energy_eV": {"HSE06": 0.31, "DD-r²SCAN": 0.43, "HISS": 0.44, "r²SCAN": 0.3}, "phonon_energy_meV": {"HSE06": 39, "DD-r²SCAN": 43, "HISS": 45, "r²SCAN": 38}, "Huang_Rhys_factor": {"HSE06": 6.3, "DD-r²SCAN": 8.6, "HISS": 8.6, "r²SCAN": 6.3}}], "electron_capture": {"reaction": "Cl_C–Ti_Si(+2) + e⁻ → Cl_C–Ti_Si(+1)", "centre": "attractive", "energy_released_eV": {"HSE06": 0.91, "DD-r²SCAN": 1.18, "HISS": 1.09, "r²SCAN": 0.84}, "barrier_on_the_curves_eV": {"HSE06": "not found, as the level stops moving", "DD-r²SCAN": "not found, as the level stops moving", "HISS": "not found, as the level stops moving", "r²SCAN": "not found, as the level stops moving"}, "Marcus's_barrier_eV": {"DD-r²SCAN": 0.16, "HISS": 0.1, "r²SCAN": 0.09}, "emitted_light_eV": {"HSE06": 0.6, "DD-r²SCAN": 0.75, "HISS": 0.65, "r²SCAN": 0.53}, "absorbed_light_that_frees_the_carrier_eV": {"HSE06": 1.54, "DD-r²SCAN": 1.9, "HISS": 1.85, "r²SCAN": 1.41}, "no_cross_section": "The curves give none."}, "hole_capture": {"reaction": "Cl_C–Ti_Si(+1) + h⁺ → Cl_C–Ti_Si(+2)", "centre": "repulsive", "energy_released_eV": {"HSE06": 2.23, "DD-r²SCAN": 2.33, "HISS": 2.59, "r²SCAN": 1.77}, "barrier_rests_on_an_extended_curve_in": "HSE06, DD-r²SCAN, HISS and r²SCAN", "barrier_on_the_curves_eV": {"r²SCAN": "0.7 to 1.8, by where the extension begins"}, "Marcus's_barrier_eV": {"DD-r²SCAN": 1.33, "HISS": 1.64, "r²SCAN": 1.02}, "emitted_light_eV": {"HSE06": 1.6, "DD-r²SCAN": 1.6, "HISS": 1.83, "r²SCAN": 1.2}, "its_width_at_0_K_eV": {"HSE06": 0.45, "DD-r²SCAN": 0.47, "HISS": 0.48}, "absorbed_light_that_frees_the_carrier_eV": {"HSE06": 2.54, "DD-r²SCAN": 2.75, "HISS": 3.03, "r²SCAN": 2.07}, "doubts_on_the_cross_section": "In HSE06 the capture releases over three times its relaxation energy, where one vibration gives far too little, and other routes usually take over.", "direct_multiphonon_cross_section_at_300_K_cm²": {"HSE06": "under 1e-24", "DD-r²SCAN": "under 1e-24", "HISS": "under 1e-24"}, "in_HSE06": {"coupling_eV_per_u½Å": 0.0073, "coupling_taken_at": "Cl_C–Ti_Si(+2)", "Sommerfeld_factor_at_300_K": 0.0028}}, "agreement_between_methods": {"the_level_lies": {"in the gap's upper half": "HSE06, DD-r²SCAN, HISS and r²SCAN"}, "the_electron's_capture_is": {"inverted": "HSE06, DD-r²SCAN, HISS and r²SCAN"}, "the_hole's_capture_is": {"inverted": "HSE06, DD-r²SCAN, HISS and r²SCAN"}, "range_of_λ_among_the_hybrids_as_percent_of_its_mean": 24}, "atoms_in_HSE06": {"orbital_that_takes_the_carrier": "By Löwdin's projections at x = 0.5 and one k-point, which can make like atoms differ, it has 34% on Si3 (mostly p), and 22% on the half of the atoms that is furthest from the defect.", "bonds_and_near_distances_that_change_most_Å_from_+2_to_+1": ["Si3–Cl1 2.301 → 2.573", "Si5–Si3 2.831 → 2.601", "Si6–Si3 2.842 → 2.615", "Si2–Cl1 2.297 → 2.237", "Si4–Ti1 2.641 → 2.681", "Si1–Cl1 2.271 → 2.235"], "columns": "atom | place at x = 0, in Å from the defect's middle | move to x = 1, in Å | moments at x = 0 and 1, in μB | Bader charges likewise", "nearest_atoms": ["Cl1 | 0.01 -0.02 1.21 | -0.02 0.00 0.01 | 0.03 0.06 | -0.91 -0.89", "Ti1 | -0.01 0.02 -1.21 | -0.04 -0.02 0.03 | 0.70 0.71 | 1.66 1.67", "C1 | -1.74 0.96 -1.21 | -0.01 0.01 -0.01 | 0.00 0.00 | -2.67 -2.68", "C2 | 1.76 0.96 -1.22 | -0.01 0.00 -0.01 | 0.01 0.03 | -2.70 -2.72", "C3 | 0.01 -2.03 -1.22 | 0.00 0.00 -0.01 | 0.04 0.03 | -2.72 -2.72", "Si1 | 0.01 2.07 2.09 | -0.01 -0.03 -0.01 | 0.01 0.02 | 2.83 2.84", "Si2 | -1.83 -1.10 2.08 | 0.03 0.02 -0.02 | 0.00 0.02 | 2.83 2.84", "Si3 | 1.85 -1.09 2.09 | 0.21 -0.12 0.08 | 0.00 0.28 | 2.83 2.43", "C4 | 0.01 -0.04 -3.56 | 0.00 0.01 -0.01 | 0.02 0.02 | -2.78 -2.79", "Si4 | 1.65 0.90 -3.07 | -0.01 0.00 0.01 | 0.02 0.03 | 2.84 2.85", "C5 | 1.56 -2.73 1.35 | -0.02 -0.03 -0.02 | 0.00 0.04 | -2.85 -2.92", "Si5 | 3.12 -3.62 1.99 | -0.01 0.03 0.00 | 0.00 0.08 | 2.85 2.83", "Si6 | 4.68 -0.93 2.00 | -0.03 -0.01 0.00 | 0.00 0.07 | 2.85 2.83"]}, "curves_in_HSE06": {"columns": "x | Q in u½Å | the cell's energy in eV above its own minimum, of Cl_C–Ti_Si(+2) | of Cl_C–Ti_Si(+1). Brackets mark a point that the curve leaves out, as one charge's electrons are changing their state there or before it, and a dash one that wasn't obtained.", "points": ["-1.74 | -2.65 | 2.659 | (2.786)", "-1.36 | -2.07 | 1.447 | 1.626", "-0.95 | -1.45 | 0.639 | 0.862", "-0.50 | -0.76 | 0.159 | 0.412", "0.00 | 0.00 | 0.000 | 0.218", "0.25 | 0.38 | 0.036 | 0.155", "0.50 | 0.76 | 0.140 | 0.084", "0.75 | 1.14 | 0.309 | 0.024", "1.00 | 1.52 | 0.542 | 0.000", "1.62 | 2.47 | 1.401 | 0.203", "2.04 | 3.11 | (1.551) | 0.628", "2.50 | 3.81 | – | 1.418", "2.97 | 4.53 | – | 2.613"]}, "host_crystal": {"primitive_cell_Å": ["3.0779 0.0000 0.0000", "-1.5390 2.6655 0.0000", "0.0000 0.0000 10.0772"], "supercell_matrix": [[0, 4, 0], [2, -1, -1], [-5, -2, 0]], "nearest_image_Å": 12.3, "means_over_directions_in_r²SCAN": {"optical_permittivity": 6.64, "static_permittivity": 10.0, "mean_longitudinal_optical_phonon_meV": 121}, "masses_of_one_band_and_valley_in_HSE06": {"electron": {"density_of_states": 0.35, "harmonic_mean": 0.34}, "hole": {"density_of_states": 1.6, "harmonic_mean": 0.68}}}, "notes_on_the_results": {"notes_with_values_in_HSE06_unless_they_name_another_method": ["In the search for starts Cl_C–Ti_Si(+1) had another spin within 0.1 eV, so its spin is undecided.", "In HSE06, DD-r²SCAN, HISS and r²SCAN the level stops moving along the line before it reaches the conduction band. An excited state, which an extended curve may follow, or other motions could still take it there, so this doesn't show that electrons are captured slowly.", "In HSE06, DD-r²SCAN, HISS and r²SCAN the carrier moves to other atoms on the way to the conduction band, and the curves follow it. Its first orbital might still reach the band.", "In r²SCAN the range of the hole's barrier includes an extension from a point at which two orbitals seem to mix, which tends to be too high.", "In r²SCAN the carrier changes its orbital on the defect between the minima. The curves keep to one orbital, so barriers beyond that change are less sure."]}, "run_times": ["HSE06 relaxation and search for lower electronic states in our DFT code, 3 runs (160 atoms): 44 to 56 s each on one H100.", "HSE06 in our DFT code: both charges' relaxations, the points of both curves, and the searches for lower electronic states (160 atoms): 298 s on one H100.", "HSE06 relaxation of the perfect supercell, and band edges in the primitive cell, in our DFT code (160 atoms): 12 s on one H200.", "HSE06 electron–phonon couplings with the band edges in our DFT code (160 atoms): 170 s on one H100.", "DD-r²SCAN in our DFT code: both charges' relaxations, the points of both curves, and the searches for lower electronic states (160 atoms): 307 s on one H100.", "DD-r²SCAN relaxation of the perfect supercell, and band edges in the primitive cell, in our DFT code (160 atoms): 15 s on one H100.", "HISS in our DFT code: both charges' relaxations, the points of both curves, and the searches for lower electronic states (160 atoms): 385 s on one H100.", "HISS relaxation of the perfect supercell, and band edges in the primitive cell, in our DFT code (160 atoms): 33 s on one H200.", "r²SCAN in our DFT code: both charges' relaxations, the points of both curves, and the searches for lower electronic states (160 atoms): 1,901 s on 32 vCPUs (AMD EPYC 9755).", "r²SCAN relaxation of the perfect supercell, and band edges in the primitive cell, in our DFT code (160 atoms): 17 s on 32 vCPUs (AMD EPYC)."]}